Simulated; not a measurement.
{"formula": "Ga2O3", "crystal": "α-Ga2O3", "space_group": "R-3c", "property": "how much a point defect lowers the lattice thermal conductivity", "of": {"defect": "Ni between the atoms", "charge": 2, "unpaired_electrons": 2, "masses_amu": {"Ni": 58.7}, "1e20_per_cm3_as_percent_of_the_atoms": 0.097}, "series": ["Defects between the atoms in α-Ga2O3, at a charge of +2, as scatterers of heat", "Ni between the atoms in α-Ga2O3, at each charge, as a scatterer of heat", "Ni between the atoms in different crystals, at a charge of +2, as a scatterer of heat"], "method": {"programs": "VASP 6.6.1 for the forces, phono3py 4.13 for three-phonon scattering and the Boltzmann equation, FourPhonon 1.3 for four-phonon scattering, and our own scripts for the sum over the three lowest branches, isotope scattering (by Tamura's formula), relaxations, force constants and T-matrix", "steps": ["The defect's spin and starting structure were taken from a separate search of ours in VASP, among several structures.", "It was relaxed in r²SCAN in supercells of 80 and 160 sites, and from r²SCAN's structure in HSE06 and in PBEsol in 80, each at that method's own lattice constants, in a uniform background charge, with its spin held. Its distances and stretching constants are given for the large supercell in r²SCAN, and for the small one in the other two. ", "In each of those, force constants were calculated for the guest and its first neighbours, and for any far-moved or spin-bearing atoms and their neighbours, by moves of ±0.02 Å, with symmetry used for equivalent atoms. In r²SCAN's small supercell that was done for the nearest 21 atoms, out to about the second neighbours, and every method takes the outer ones' part from there. HSE06 and PBEsol take the change from the small supercell to the large one from r²SCAN. Further out, to about 8 Å, the change in the force constants comes from the defect's strain and the pure crystal's third-order constants.", "Each phonon's rate of scattering is the T-matrix's, which holds to all orders for one defect in an endless crystal (after Mingo and others, 2010). It's averaged over the defect's orientations, multiplied by the concentration, and added to the phonon's other rates. A rate that is given for a frequency is a weighted mean over the phonons within about 12% of it, each scaled to it as the fourth power (or within about 20% and as the square, for the pure crystal's). So near a sharp resonance it can be far from the rate at that very frequency. Mass and bonds interfere, so their separate parts don't add up to the whole. A resonance here is a frequency at which one scattering channel's phase shift rises through an odd multiple of π/2, where that channel scatters as strongly as it can. It may be sharp or very broad, and is counted only if the shift goes on by at least 0.1π before it falls back. The shifts are found with the crystal's spectrum smoothed over about 0.2% of its highest frequency, so a resonance that needs a sharper feature of that spectrum, such as a flat band's edge, isn't counted. In 200 tests on coarser grids of frequencies and wavevectors, 96% gave the same result within 3%. In the others the lowest resonance moved by up to 60%, or was found on only one grid.", "The pure crystal was relaxed in each method, at 0 K and with no thermal expansion. HSE06's was relaxed in r²SCAN with the hybrid's change in the forces and stress added, as found in a supercell of 80 atoms.", "Its harmonic force constants come from moving each atom by ±0.02 Å, in r²SCAN in a supercell of 160 atoms. HSE06's and PBEsol's are those, plus the method's own difference from r²SCAN in 80 atoms. Each supercell has one k-point, away from Γ, and a cutoff of 420 eV. The dipoles' long-range part has VASP's Born charges in PBEsol, and the electronic permittivity in r²SCAN from our DFT code. It's multiplied by 1.05 in HSE06 and 0.90 in PBEsol, as fitted to their distant force constants.", "Its third- and fourth-order constants were fitted to the forces in small, randomly shaken supercells, in r²SCAN and in PBEsol. HSE06 has no fit of its own. It takes r²SCAN's, with the third order multiplied by 0.96, the ratio of the two methods' cubic forces in one shaken supercell.", "The conductivity is the lattice's alone, with three-phonon, four-phonon and natural isotope scattering, and is a mean over directions unless one is named. Relaxation times were summed over a mesh of 2,535 wavevectors, except in the three lowest branches, which our own script summed over 6,000 distinct ones that crowd towards Γ. There the three- and four-phonon rates are interpolated, with the three-phonon ones near Γ calculated on meshes two and four times as fine. For longer waves than were calculated, both are taken to fall as the square of the frequency. What the full solution of the Boltzmann equation adds to the relaxation times' result was taken from a mesh of 441 wavevectors, and the tunnelling between branches was added."], "known_error": "This method missed our pass mark against measurements at 300 K. For 11 impurities that give few free carriers, r²SCAN's added thermal resistivity is typically off by a factor of 1.6, either way, where the mark was 1.5. The worst three are off by 2.5 to 3, and the conductivity itself typically by 22%. Of 21 pairs of their samples that differ clearly, 15 are in the right order. A twelfth impurity gave no result. No oxide or interstitial is in that check. It's much worse for dopants that give free carriers. For five in Si, 3C-SiC and GaN, the measured added resistivity is typically four times r²SCAN's, and can be far more, probably because the carriers' own scattering is left out. So these values aren't those of a crystal with that many free carriers. The change in the force constants is cut off beyond the nearest atoms, in every method alike. Against r²SCAN's own forces for a frozen sound wave, on ten dopants, that put the bonds' part of the scattering off by about 10% in the middle of the acoustic band, and by a typical factor of 1.5 (2.7 at worst) at the lowest frequencies tested, either way. Against published calculations of 12 defects, r²SCAN's added resistivity is within 40% for nine. For three shallow dopants it's about two to four times smaller than theirs, which we haven't explained."}, "results": {"r²SCAN": {"mean_conductivity_at_300_K_without_free_carriers_W_per_m_K": {"pure": 16.2, "1e17 per cm³": 16.2, "1e18 per cm³": 16.1, "1e19 per cm³": 15.8, "1e20 per cm³": 13.3, "1e21 per cm³": 7.44}, "defects_per_cm3_that_lower_it_by": {"a tenth": 4.6e+19, "half": 7.7e+20}, "with_1e20_defects_per_cm3": {"fall_at_300_K_percent": 18, "added_thermal_resistivity_at_300_K_m_K_per_kW": 14, "conductivity_at_300_K_with_part_of_the_scattering_W_per_m_K": {"the change of the bonds alone, as if the guest had no mass": 13.3}, "other_conductivities_W_per_m_K": {"across c, at 300 K": {"pure": 16.4, "with_defects": 13.5}, "along c, at 300 K": {"pure": 15.7, "with_defects": 12.7}, "at 200 K": {"pure": 28.0, "with_defects": 20.3}, "at 400 K": {"pure": 11.6, "with_defects": 10.0}, "at 600 K": {"pure": 7.45, "with_defects": 6.84}, "with boundaries that limit free paths to 20 nm, at 300 K": {"pure": 5.98, "with_defects": 5.1}, "with boundaries that limit free paths to 100 nm, at 300 K": {"pure": 9.24, "with_defects": 7.46}, "with boundaries that limit free paths to 1000 nm, at 300 K": {"pure": 13.1, "with_defects": 10.4}}, "below_which_half_of_the_heat_is_carried_by_relaxation_times_at_300_K": {"frequency_THz": {"pure": 2.6}, "free_path_nm": {"pure": 65}}, "mean_scattering_rates_of_phonons_at_300_K_per_ns": {"1.5 THz": {"by_the_defects": 4.0, "by_their_bonds_alone": 3.8, "in_the_pure_crystal": 40}, "2 THz": {"by_the_defects": 14, "by_their_bonds_alone": 13, "in_the_pure_crystal": 70}, "3 THz": {"by_the_defects": 110, "by_their_bonds_alone": 100, "in_the_pure_crystal": 180}, "4 THz": {"by_the_defects": 150, "by_their_bonds_alone": 150, "in_the_pure_crystal": 370}, "6 THz": {"by_the_defects": 130, "by_their_bonds_alone": 100, "in_the_pure_crystal": 420}, "8 THz": {"by_the_defects": 170, "by_their_bonds_alone": 190, "in_the_pure_crystal": 850}}}, "lowest_resonance": {"frequency_THz": 4.0}, "the_guest's_neighbours": [{"to": "6 O", "distance_Å": 2.02, "stretching_constant_eV_per_Å2": 5.5}, {"to": "2 Ga", "distance_Å": 2.31, "stretching_constant_eV_per_Å2": 8.4}], "principal_stiffnesses_against_moving_that_atom_alone_eV_per_Å2": {"Ni": [17.3, 17.3, 24.1]}}, "HSE06": {"mean_conductivity_at_300_K_without_free_carriers_W_per_m_K": {"pure": 14.6, "1e17 per cm³": 14.6, "1e18 per cm³": 14.5, "1e19 per cm³": 14.2, "1e20 per cm³": 11.9, "1e21 per cm³": 6.72}, "defects_per_cm3_that_lower_it_by": {"a tenth": 4.5e+19, "half": 7.8e+20}, "with_1e20_defects_per_cm3": {"fall_at_300_K_percent": 18, "added_thermal_resistivity_at_300_K_m_K_per_kW": 15, "conductivity_at_300_K_with_part_of_the_scattering_W_per_m_K": {"the change of the bonds alone, as if the guest had no mass": 12.0}, "other_conductivities_W_per_m_K": {"across c, at 300 K": {"pure": 14.7, "with_defects": 12.1}, "along c, at 300 K": {"pure": 14.4, "with_defects": 11.7}, "at 200 K": {"pure": 24.8, "with_defects": 18.0}, "at 400 K": {"pure": 10.4, "with_defects": 9.07}, "at 600 K": {"pure": 6.83, "with_defects": 6.26}, "with boundaries that limit free paths to 20 nm, at 300 K": {"pure": 5.68, "with_defects": 4.87}, "with boundaries that limit free paths to 100 nm, at 300 K": {"pure": 8.57, "with_defects": 6.95}, "with boundaries that limit free paths to 1000 nm, at 300 K": {"pure": 11.9, "with_defects": 9.5}}, "below_which_half_of_the_heat_is_carried_by_relaxation_times_at_300_K": {"frequency_THz": {"pure": 2.6}, "free_path_nm": {"pure": 58}}, "mean_scattering_rates_of_phonons_at_300_K_per_ns": {"1.5 THz": {"by_the_defects": 5.2, "by_their_bonds_alone": 5.0, "in_the_pure_crystal": 47}, "2 THz": {"by_the_defects": 18, "by_their_bonds_alone": 18, "in_the_pure_crystal": 82}, "3 THz": {"by_the_defects": 140, "by_their_bonds_alone": 130, "in_the_pure_crystal": 220}, "4 THz": {"by_the_defects": 150, "by_their_bonds_alone": 150, "in_the_pure_crystal": 420}, "6 THz": {"by_the_defects": 140, "by_their_bonds_alone": 110, "in_the_pure_crystal": 470}, "8 THz": {"by_the_defects": 170, "by_their_bonds_alone": 190, "in_the_pure_crystal": 980}}}, "lowest_resonance": {"frequency_THz": 3.9}, "the_guest's_neighbours": [{"to": "6 O", "distance_Å": 2.02, "stretching_constant_eV_per_Å2": 5.6}, {"to": "2 Ga", "distance_Å": 2.33, "stretching_constant_eV_per_Å2": 8.4}], "principal_stiffnesses_against_moving_that_atom_alone_eV_per_Å2": {"Ni": [18.0, 18.0, 25.4]}}, "PBEsol": {"mean_conductivity_at_300_K_without_free_carriers_W_per_m_K": {"pure": 15.1, "1e17 per cm³": 15.1, "1e18 per cm³": 15.0, "1e19 per cm³": 14.7, "1e20 per cm³": 12.2, "1e21 per cm³": 6.76}, "defects_per_cm3_that_lower_it_by": {"a tenth": 4.3e+19, "half": 7.2e+20}, "with_1e20_defects_per_cm3": {"fall_at_300_K_percent": 19, "added_thermal_resistivity_at_300_K_m_K_per_kW": 15, "conductivity_at_300_K_with_part_of_the_scattering_W_per_m_K": {"the change of the bonds alone, as if the guest had no mass": 12.3}, "other_conductivities_W_per_m_K": {"across c, at 300 K": {"pure": 15.4, "with_defects": 12.6}, "along c, at 300 K": {"pure": 14.4, "with_defects": 11.5}, "at 200 K": {"pure": 26.0, "with_defects": 18.6}, "at 400 K": {"pure": 10.8, "with_defects": 9.28}, "at 600 K": {"pure": 6.99, "with_defects": 6.38}, "with boundaries that limit free paths to 20 nm, at 300 K": {"pure": 5.72, "with_defects": 4.87}, "with boundaries that limit free paths to 100 nm, at 300 K": {"pure": 8.75, "with_defects": 7.02}, "with boundaries that limit free paths to 1000 nm, at 300 K": {"pure": 12.3, "with_defects": 9.71}}, "below_which_half_of_the_heat_is_carried_by_relaxation_times_at_300_K": {"frequency_THz": {"pure": 2.5}, "free_path_nm": {"pure": 62}}, "mean_scattering_rates_of_phonons_at_300_K_per_ns": {"1.5 THz": {"by_the_defects": 5.6, "by_their_bonds_alone": 5.4, "in_the_pure_crystal": 43}, "2 THz": {"by_the_defects": 20, "by_their_bonds_alone": 19, "in_the_pure_crystal": 75}, "3 THz": {"by_the_defects": 150, "by_their_bonds_alone": 130, "in_the_pure_crystal": 200}, "4 THz": {"by_the_defects": 130, "by_their_bonds_alone": 130, "in_the_pure_crystal": 380}, "6 THz": {"by_the_defects": 140, "by_their_bonds_alone": 110, "in_the_pure_crystal": 420}, "8 THz": {"by_the_defects": 170, "by_their_bonds_alone": 180, "in_the_pure_crystal": 940}}}, "lowest_resonance": {"frequency_THz": 3.8}, "the_guest's_neighbours": [{"to": "6 O", "distance_Å": 2.02, "stretching_constant_eV_per_Å2": 5.1}, {"to": "2 Ga", "distance_Å": 2.31, "stretching_constant_eV_per_Å2": 8.0}], "principal_stiffnesses_against_moving_that_atom_alone_eV_per_Å2": {"Ni": [16.3, 16.3, 21.8]}}}, "agreement": "At 300 K, 1e20 of these defects per cm³ lower the mean conductivity by 18% in r²SCAN, 18% in HSE06 and 19% in PBEsol. So the methods agree closely on the added resistivity, whose largest value is 1.13 times the smallest. The lowest resonance is at 4.0 THz in r²SCAN, 3.9 THz in HSE06 and 3.8 THz in PBEsol.", "structure": {"host": {"cell_in_Å": {"r²SCAN": {"a": 4.996, "c": 13.465}, "HSE06": {"a": 4.986, "c": 13.454}, "PBEsol": {"a": 5.004, "c": 13.452}}, "sites_in_r²SCAN": [["Ga", "12c", 0.0, 0.0, 0.1448], ["O", "18e", 0.3033, 0.0, 0.25]], "starting_structure": "a measured one from the Crystallography Open Database"}, "the_guest's_place_in_r²SCAN_as_fractions_of_the_cell": [0.667, 0.333, 0.333], "nearby_atoms_in_r²SCAN_in_Å_from_the_guest_with_x_along_a_and_y_in_the_plane_of_a_and_b": [["Ni", 0.0, 0.0, 0.0], ["O", 0.9, 1.42, 1.12], ["O", -1.68, 0.07, 1.12], ["O", 0.78, -1.49, 1.12], ["O", -0.9, -1.42, -1.12], ["O", -0.78, 1.49, -1.12], ["O", 1.68, -0.07, -1.12], ["Ga", 0.0, 0.0, 2.31], ["Ga", 0.0, 0.0, -2.31], ["Ga", 2.54, 1.48, -0.31], ["Ga", -2.55, 1.46, -0.31], ["Ga", 0.01, -2.94, -0.31], ["Ga", -2.54, -1.48, 0.31], ["Ga", -0.01, 2.94, 0.31], ["Ga", 2.55, -1.46, 0.31]]}, "notes": {"on all the methods": ["These values are for this defect alone, spread at random, with no clusters or precipitates. The higher concentrations may be far more than the crystal can dissolve.", "A charged defect comes with free carriers or with other defects that balance its charge, and their own scattering is left out, as is any heat that carriers conduct. For a shallow dopant, the free carriers can scatter more than the dopant does.", "The charge's pull on the ions is included only within the supercell. In 16 tests in r²SCAN, carrying it on to 11 Å by Coulomb's law typically raised the added resistivity by about 10% (from −4 to +21%), so it's probably a little low here, unless other charges screen that pull. The rates at the lowest frequencies typically rose by half, and at most nearly threefold, while some others fell. In 56 more tests it moved the lowest resonance by over 10% in about a tenth, and at most by a factor of two.", "Scattering by the defect's spin, or by its hopping between equivalent distortions, is left out.", "Spin–orbit coupling is left out.", "In r²SCAN, the added resistivity at 1e20 per cm³ changes by 1.3% without the finest mesh of wavevectors, by relaxation times, and by 1.8% if the second neighbours' own force constants come from the strain alone.", "One of the pure crystal's shear moduli can be found from its long waves in two ways, which elasticity requires to agree. As speeds of sound, they differ by 13% in r²SCAN, probably from errors in the supercell's most distant force constants. ", "The pure crystal's own force constants and scattering rates were calculated once beforehand, in 842 core-hours, which the runs below leave out.", "VASP prints its BRMIX warning once in a charged cell's first, rough run, since that starts from neutral atoms' density. That one is harmless."]}, "run_times": ["r²SCAN relaxation in VASP, 2 runs (81 atoms): 822 to 2,913 s each on 16 vCPUs (Intel Xeon).", "r²SCAN force constants in VASP, 5 runs (81 atoms): 1,472 to 2,346 s each on 16 vCPUs (AMD EPYC, Intel Xeon).", "the change in the force constants, and the supercell's stability, 4 runs: 1 to 2 s each on 4 vCPUs (AMD EPYC, Intel Xeon).", "r²SCAN relaxation in VASP (161 atoms): 11,930 s on 32 vCPUs (Intel Xeon).", "r²SCAN force constants in VASP, 4 runs (161 atoms): 3,865 to 10,771 s each on 32 vCPUs (AMD EPYC, Intel Xeon).", "the T-matrix, and the Boltzmann equation in phono3py, 3 runs: 183 to 272 s each on 16 vCPUs (AMD EPYC, Intel Xeon).", "the scattering's phase shifts, for any resonances, 3 runs: 57 to 82 s each on 16 vCPUs (AMD EPYC, Intel Xeon).", "HSE06 relaxation in VASP (81 atoms): 1,547 s on 32 vCPUs (Intel Xeon).", "HSE06 single point, with the orbitals' phases, in VASP (81 atoms): 1,073 s on 32 vCPUs (AMD EPYC).", "HSE06 force constants in VASP, 4 runs (81 atoms): 4,239 to 6,309 s each on 32 vCPUs (AMD EPYC, Intel Xeon).", "PBEsol relaxation in VASP (81 atoms): 544 s on 16 vCPUs (AMD EPYC).", "PBEsol force constants in VASP (81 atoms): 3,866 s on 16 vCPUs (Intel Xeon)."]}